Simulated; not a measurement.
{"material": "amorphous As₃₇Ge₃₁S₃₂", "nominal_atomic_percent": {"As": 37.0, "Ge": 31.0, "S": 32.0}, "how_its_cells_were_made": "A learned potential (a NEP) cooled 6 melts of about 100 atoms (starting temperature 1200 K) at 0.7 K/ps, under 0.3 GPa, and another, PET-MAD, annealed them. VASP, in r²SCAN+rVV10 without spin, then relaxed each glass's atoms and volume at 0 K. The melts were cooled under a load, which was chosen to bring six trial glasses near their measured densities. So fast a quench leaves more disorder than a real glass has, and the composition may really crystallise or unmix.", "cell": "Number 3 of 6. One cell's values scatter about the glass's.", "atoms_in_the_cell": {"As": 36, "Ge": 30, "S": 31}, "structure": {"method": "A learned potential's quench, last relaxed in r²SCAN+rVV10 by our DFT code.", "cubic_cell_side_angstrom": 13.45, "positions_angstrom": {"As": [[6.1, 1.79, 9.28], [8.6, 13.44, 3.42], [8.37, 7.65, 9.86], [9.06, 1.55, 5.31], [13.0, 12.83, 8.76], [12.24, 0.43, 3.31], [5.52, 2.63, 13.04], [5.46, 8.59, 10.74], [12.04, 7.67, 3.91], [2.98, 8.41, 10.83], [11.13, 1.01, 8.44], [9.57, 12.85, 12.93], [8.05, 1.88, 10.9], [2.07, 10.44, 9.82], [6.08, 11.63, 12.77], [8.45, 11.85, 7.29], [10.2, 6.63, 0.85], [4.32, 5.91, 12.34], [6.46, 4.07, 8.41], [5.99, 10.99, 10.33], [10.67, 10.82, 1.26], [10.61, 11.95, 3.5], [3.78, 12.08, 10.44], [9.61, 3.57, 9.95], [8.46, 6.04, 4.52], [0.76, 2.83, 12.48], [3.59, 11.89, 12.89], [11.08, 2.85, 4.99], [11.84, 5.68, 2.4], [2.28, 1.14, 11.46], [3.57, 4.03, 0.29], [3.67, 4.78, 10.23], [7.91, 7.69, 7.49], [10.86, 7.66, 9.23], [8.7, 3.39, 7.63], [10.36, 13.24, 6.46]], "Ge": [[7.78, 5.19, 10.24], [3.77, 13.17, 4.85], [9.19, 13.39, 9.64], [9.27, 9.56, 6.49], [8.05, 5.17, 0.9], [4.34, 2.5, 10.91], [2.78, 10.35, 7.5], [5.38, 4.95, 6.13], [6.58, 4.78, 12.36], [1.21, 1.17, 9.25], [12.78, 6.73, 12.09], [3.06, 1.62, 3.48], [4.65, 4.63, 2.37], [9.26, 5.63, 6.75], [0.57, 8.84, 0.31], [6.04, 10.64, 4.1], [8.81, 9.33, 1.96], [7.22, 12.41, 5.25], [1.78, 7.12, 7.48], [0.54, 12.7, 2.05], [2.85, 9.54, 13.04], [9.62, 8.21, 4.17], [5.64, 8.35, 6.68], [11.84, 0.36, 13.14], [2.29, 4.55, 5.04], [5.96, 9.23, 13.09], [1.26, 4.25, 10.51], [10.04, 4.42, 3.51], [2.27, 12.57, 6.67], [12.64, 9.47, 2.26]], "S": [[0.07, 12.27, 13.32], [5.64, 0.37, 5.92], [12.35, 1.83, 11.53], [11.24, 6.03, 7.71], [2.99, 0.75, 7.97], [7.14, 10.81, 2.16], [4.1, 11.5, 3.41], [4.36, 6.72, 7.42], [1.84, 8.96, 6.09], [0.87, 6.56, 0.24], [2.36, 0.56, 1.62], [10.9, 5.56, 12.43], [8.0, 8.36, 0.0], [3.44, 5.95, 3.71], [0.77, 10.79, 3.24], [3.6, 3.57, 6.52], [11.02, 9.5, 7.96], [0.69, 5.77, 5.86], [6.4, 6.03, 2.22], [11.73, 1.67, 1.53], [4.29, 8.59, 1.02], [0.05, 12.7, 6.53], [9.73, 11.68, 11.06], [8.78, 3.34, 1.94], [0.07, 6.11, 10.12], [1.32, 2.95, 3.84], [12.52, 8.93, 12.04], [0.53, 3.22, 8.67], [5.09, 2.61, 3.24], [5.07, 10.35, 7.39], [5.94, 8.44, 4.47]]}}, "density": {"method": "The volume that VASP's r²SCAN+rVV10 gave after the learned potential's quench.", "known_error": "It was about 4% under the measured density in 32 chalcogenide glasses and films.", "g_per_cm3": 4.01}, "thermal_conductivity": {"method": "Calculated by the harmonic theory of Allen and Feldman, in r²SCAN+rVV10 without spin, by our plane-wave PAW DFT code. That relaxed the cell's atoms again at its volume, to 0.003 eV/Å, and found its force constants by perturbation theory, at 300 eV and Γ. They were interpolated to 4×4×4 wavevectors. The long-ranged forces of the Born charges are left out in this cell, where the filled and empty levels at that k-point, which may be a defect's, lie within 0.5 eV, and the levels there are smeared by 0.05 eV. A mode's diffusivity sums its couplings to the others by the heat flux, and we gave that sum's delta function a Gaussian's standard deviation of 0.57 meV, which is four spacings of the lower half of the modes. The modes have Bose–Einstein statistics, and the structure is frozen at every temperature. Anharmonicity, the long free paths of sound waves, any electrons' heat and a film's interfaces are left out.", "known_error": "It usually reads low, and it failed its check on changes. For about 35 chalcogenide glasses and films at room temperature, it gave a median of about 0.75 of the measured value, and 0.6 to 1.15 for eight in ten. Most bulk selenides read about 0.7, as did Ge₂Sb₂Te₅, the best-measured film, while one laboratory's films and two Te-rich glasses mostly read high. It followed the changes among bulk Ge–Ga–Se glasses, but among like tellurides it did worse than assuming none. Other temperatures are unchecked, and many such glasses soften or crystallise below 600 K.", "at_300_k_w_per_m_k": 0.209, "along_x_y_and_z_at_300_k_w_per_m_k": [0.192, 0.214, 0.22], "by_temperature_w_per_m_k": {"100 K": 0.181, "150 K": 0.196, "200 K": 0.203, "250 K": 0.206, "300 K": 0.209, "400 K": 0.211, "500 K": 0.212, "600 K": 0.212}}, "run_times": ["r²SCAN+rVV10 relaxation, perturbation theory and Allen–Feldman sums in our DFT code (97 atoms): 668 s on 16 vCPUs (AMD EPYC)."]}